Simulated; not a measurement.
{"step": "SiH3N(CH3)2* → SiH2N(CH3)2* + H*", "covered_by": "(Cp)*, 6 in the cell, or 3.6 a nm²", "abbreviations": {"Cp": "cyclopentadienyl, C5H5"}, "face": "tetragonal MoSi₂(112)", "about": "Part of a network of reactions for the thermal atomic layer deposition of MoSi2 on itself. The slab was cut from the crystal at rev-vdW-DF2's lattice (a = 3.215, c = 7.867 Å), and is 8.3 Å thick, with its lowest 57% of atoms held and Si outermost. In rev-vdW-DF2 it had the lowest surface energy of 19 endings of 9 low-index faces that aren't polar, each in its smallest cell, at chemical potentials midway between those of the film's equilibria with its two neighbouring solids. In rev-vdW-DF2's tests of this slab with Cl, CO and an adatom, a finer k-mesh than the energies' moved an energy of adsorption by up to 0.02 eV (1.8%), a wider cell (where the site was the same) by 0.03 eV (2.3%), and more held layers by 0.09 eV (7.4%), where the percentages are of those energies' mean size. Its outer atoms shift off their symmetric places, in patterns that lie within 0.02 eV a cell of one another. The film is taken to be this form of the crystal, though it may grow in another, or be amorphous.", "method": "Plane-wave PAW DFT in our DFT code. rev-vdW-DF2 made the structures and vibrations, from starts that learned potentials proposed, and r²SCAN+rVV10, optB88-vdW and RPBE are single points on those structures. optB88-vdW is close kin to rev-vdW-DF2, so their agreement shows little. RPBE has no dispersion, so it binds large fragments too weakly, to the slab and to each other. A star marks what is adsorbed. Energies are electronic, with no zero-point energy unless they say so. PET-MAD ran with D3 dispersion. The slab is Mo32Si80, with its lowest 64 atoms held, in a cell of 1.65 nm² by 27.5 Å, with a dipole correction. Its k-mesh is 2×2 shifted for structures and 2×2 shifted for energies, which are extrapolated from a Gaussian smearing of 0.2 eV. Each energy had a search for lower electronic states. rev-vdW-DF2's also tested for a magnet, and the other methods have spin only where it found one. In a bond or a structure the slab's atoms are marked (s) and the layer's (l), and z is from the slab's highest atom under the layer alone. Atoms count as bonded within 1.22 times the sum of their covalent radii plus 0.1 Å, and hollows of different stacking aren't told apart. Wavenumbers are with the slab held still, so by the reduced mass the stretch of a bond to one of its atoms is too low, by up to about half where that atom is much the lighter. The layer is held still too, so the stretch of a heavy atom's bond to one of its light atoms can be several times too low. The layer's copies are spectators, and whatever the equation names is added to them. Every structure has that same count, which stay whole on the slab but are arranged anew, and its energy is taken against the layer alone, as its own search arranged it, which needn't be the lowest way. What is added can squeeze the spectators into the rest of a small cell, which can cost more than on a wide face at this coverage. Only a metal atom that is added, bare or in a complex, may bond to spectators, and not if one of its ligands is their like. Any other bond to one counts as another species, and so as another step. Whether such a layer would form, or last at a process's temperature, isn't tested here. Each reactant and product is at its lowest found, in a cell of its own with the whole layer. But SiH3N(CH3)2* was sought by landing the free molecule, so a lower form may lie behind a barrier. A path may pass through such a form, and the values still count from the given one.", "the_layer_alone_in_rev-vdW-DF2": {"copies_by_their_bonds": {"C to 1 Si": 6}}, "search": "The learned potential PET-MAD began 18 scans and 40 guesses with the bonds half made, tried tops in 112 further arrangements of the spectators, and refined the lowest. DFT tried 3 of its lowest paths, and a lower one may exist. Moves between sites, of the spectators too, are taken to be faster than the step.", "known_errors": ["Against 15 barriers of small molecules on Ru, Rh, Ir and NiAl, derived from measurements (three are those of functionals that match molecular beams, one of them RPBE), the mean absolute error was 0.41 eV (46% of the mean size) in rev-vdW-DF2, 0.50 (55%) in r²SCAN+rVV10, 0.35 (39%) in optB88-vdW and 0.16 (18%) in RPBE. On average rev-vdW-DF2 put the 7 from the gas 0.56 eV (77%) too low, the 5 splittings on the surface 0.29 eV (31%) too low and the 3 recombinations 0.28 eV (22%) too high. In rev-vdW-DF2, 29 differences between them of over 0.2 eV (0.87 on average) were 58% off, and 86% had the right sign. So rev-vdW-DF2 missed our pass mark (0.2 eV and 25%, with differences under 50% off and 85% right in sign). RPBE met it. Trends between faces are barely tested. No measured case had a halogen, a precursor or a large ligand, or was on Mo or a silicide.", "That check is of clean faces. Among spectators only two values were checked, water's binding among O on Ru and CO's barrier to burning among O on Rh (with 0.44 of a layer, against the measured 0.5), and the mean absolute error was 0.18 eV (20% of the mean size) in rev-vdW-DF2, 0.33 (37%) in r²SCAN+rVV10, 0.18 (21%) in optB88-vdW and 0.27 (30%) in RPBE. These are too few for a pass.", "A lower arrangement may exist. A fragment that is no step's reactant has seldom had such a start.", "Of 161 random states and tops on covered faces, a search twice as long from another seed found one lower by over 0.1 eV for 29 (18%), by 1.12 eV at most, and only a higher one for 25. It found one for 1 of the 2 that had none.", "In 14 random cases with no spin in the narrower cells, VASP's r²SCAN+rVV10 gave the saddles' heights over their two ends within 0.008 eV of this program's on average (1.0% of their mean size), and 0.04 eV at worst."], "outcome": "The top is a saddle that was converged on DFT's forces, with a negative curvature along its mode. DFT relaxations from its two sides gave the structures before and after it. Those could stop at 0.05 eV/Å, so either may be a shelf and no true minimum.", "top_above_the_reactants_eV": {"covered": {"rev-vdW-DF2": 1.11, "r²SCAN+rVV10": 1.09, "optB88-vdW": 1.23, "RPBE": 1.97, "range": "0.88 eV, 65% of their mean size (0.14 eV without RPBE)"}, "clean": {"rev-vdW-DF2": 0.41, "r²SCAN+rVV10": 0.48, "optB88-vdW": 0.47, "RPBE": 0.45}}, "top_above_the_free_molecule_eV": {"covered": {"rev-vdW-DF2": 0.73, "r²SCAN+rVV10": 0.65, "optB88-vdW": 0.68, "RPBE": 2.33, "range": "1.68 eV, 153% of their mean size (0.08 eV without RPBE)", "signs": "agree"}, "clean": {"rev-vdW-DF2": -0.87, "r²SCAN+rVV10": -0.9, "optB88-vdW": -0.84, "RPBE": 0.22}}, "rise_of_the_top_from_the_clean_face_eV": {"rev-vdW-DF2": 1.6, "r²SCAN+rVV10": 1.56, "optB88-vdW": 1.51, "RPBE": 2.11, "range": "0.60 eV, 35% of their mean size (0.09 eV without RPBE)", "signs": "agree"}, "rates": {"about": "By transition-state theory, at kT/h over the highest in free energy of the top and the two sides, with no tunnelling, diffusion or count of equivalent paths. Where two fragments meet, a constant is per site, and is to be multiplied by both coverages. The adsorbate's atoms vibrate harmonically on a rigid slab, with imaginary modes and those under 50 cm⁻¹ raised to that, which understates the entropy of what is loosely bound. They leave out the layer's own vibrations and the entropy of its arrangements. The products apart have no energy here, so no rise to them is counted.", "°C": [200, 300, 400], "forward": {"rev-vdW-DF2_zero_point_change_to_the_top_eV": -0.01, "rev-vdW-DF2_prefactor_over_the_top_at_300_°C_per_s": "1.3e+10", "log10_rate_constant_per_s": {"rev-vdW-DF2": [-1.6, 0.4, 1.9], "r²SCAN+rVV10": [-1.3, 0.6, 2.0], "optB88-vdW": [-2.7, -0.5, 1.0], "RPBE": [-10.7, -7.1, -4.5], "range": [9.4, 7.7, 6.5], "range_without_RPBE": [1.4, 1.1, 1.0]}}, "from_the_gas": {"about": "Of an ideal gas that is trapped at every collision, and then either leaves or takes this step, on 15 sites a nm². It assumes a free way to where the path begins, which may be a ready hole in the layer, so the real chance may be orders of magnitude lower.", "collisions_per_site_and_s_at_10_Pa": [9300.0, 8500.0, 7800.0], "log10_chance_per_collision_if_the_way_in_is_free": {"rev-vdW-DF2": [-14.5, -13.0, -12.0], "r²SCAN+rVV10": [-13.8, -12.4, -11.4], "optB88-vdW": [-14.0, -12.6, -11.6], "RPBE": [-31.6, -27.2, -24.0], "range": [17.8, 14.8, 12.6], "range_without_RPBE": [0.7, 0.6, 0.6]}}}, "in_rev-vdW-DF2": {"apart": {"SiH3N(CH3)2*": "it lies clear of the slab", "H*": "H to 1 Mo"}, "along_the_path": {"before": {"eV_against_the_top_on_the_structures_mesh": -0.54, "parting_Si10–H12_Å": 1.49, "bonded": "N to 1 Si"}, "top": {"eV_against_the_top_on_the_structures_mesh": 0.0, "parting_Si10–H12_Å": 1.62, "bonded": "N to 1 Si; H to 1 Si"}, "after": {"eV_against_the_top_on_the_structures_mesh": -0.51, "parting_Si10–H12_Å": 2.59, "bonded": "N to 1 Si; Si to 2 Si; H to 1 Si"}}, "at_the_top": {"bonds_to_the_slab_Å": {"N5–Si(s)": [1.95], "H12–Si(s)": [1.87]}, "own_bonds_Å": {"C1–N5": 1.48, "N5–C6": 1.48, "N5–Si10": 1.9, "Si10–H11": 1.51, "Si10–H12": 1.62, "Si10–H13": 1.48}, "bader_charge_e": -0.32, "bader_charges_e": {"C1": 0.26, "N5": -1.53, "C6": 0.28, "Si10": 2.34}, "work_function_eV": {"the_layer_alone": 4.54, "with_it": 4.24}, "wavenumbers_cm-1": "253i 115 127 162 192 230 238 274 296 340 360 457 510 571 723 757 843 890 999 1015 1078 1119 1148 1208 1260 1378 1402 1415 1432 1441 1452 2056 2179 2934 2944 3007 3015 3053 3079", "to_the_nearest_spectators_Å": ["H7–H(l) 1.80", "H2–C(l) 2.41", "H3–C(l) 2.45"], "structure_Å": "C1 0.00 0.00 2.59; H2 -0.77 -0.53 2.03; H3 -0.32 1.04 2.77; H4 0.16 -0.49 3.56; N5 1.27 0.00 1.81; C6 2.21 0.97 2.42; H7 3.20 0.82 1.99; H8 1.88 1.99 2.22; H9 2.26 0.81 3.51; Si10 2.16 -1.67 1.85; H11 2.36 -1.66 3.35; H12 3.56 -2.37 1.45; H13 1.12 -2.65 1.47; Si(s) 0.93 0.30 -0.09; Si(s) 4.25 -3.04 -0.15; H(l) 4.24 2.29 2.02; C(l) -1.74 -2.56 2.89; C(l) -0.85 3.42 2.62"}}, "notes": ["SiH3N(CH3)2* is bound differently on the clean face (N to 1 Si), so the two faces' values are of unlike states.", "Some of the clean face's values are from a cell of another width.", "The two faces' tops are bound in unlike ways, so their difference includes a change of path.", "In RPBE the reactant lies above the free molecule at this structure, so barriers and rates from that state mean little there."], "run_times": ["a search for a fragment's layers with the learned potential PET-MAD (212 atoms): 7,600 s on 16 vCPUs (AMD EPYC).", "anneals by molecular dynamics, and relaxations with a learned potential, and not DFT (172 atoms): 122 s on one shared H100.", "relaxations with a learned potential, and not DFT (172 atoms): 3 s on one shared H100.", "rev-vdW-DF2 relaxation of a slab in our DFT code, 5 runs (172 atoms): 415 to 917 s each on 16 vCPUs (AMD EPYC, Intel Xeon).", "rev-vdW-DF2 single point on a slab in our DFT code, with a search for lower electronic states, 3 runs (172 to 185 atoms): 104 to 389 s each on 16 vCPUs (AMD EPYC, Intel Xeon).", "a search for a fragment's poses with the learned potential PET-MAD (125 atoms): 929 s on 16 vCPUs (AMD EPYC).", "a search for a step's saddles with the learned potential PET-MAD, 2 runs (125 to 185 atoms): 2,833 to 3,412 s each on 16 vCPUs (AMD EPYC).", "a search for a fragment's poses among spectators with the learned potential PET-MAD (185 atoms): 1,171 s on 16 vCPUs (Intel Xeon).", "rev-vdW-DF2 search for a saddle and its ends in our DFT code, with the learned potential PET-MAD choosing the steps (185 atoms): 3,578 s on 16 vCPUs (Intel Xeon).", "r²SCAN+rVV10 single point on a slab in our DFT code, with a search for lower electronic states, 2 runs (172 to 185 atoms): 137 to 201 s each on 16 vCPUs (AMD EPYC).", "optB88-vdW single point on a slab in our DFT code, with a search for lower electronic states, 2 runs (172 to 185 atoms): 65 to 95 s each on 16 vCPUs (AMD EPYC, Intel Xeon).", "RPBE single point on a slab in our DFT code, with a search for lower electronic states, 2 runs (172 to 185 atoms): 59 to 76 s each on 16 vCPUs (AMD EPYC, Intel Xeon).", "rev-vdW-DF2 force constants of an adsorbate by finite differences in our DFT code, 3 runs (185 atoms): 731 to 944 s each on 16 vCPUs (AMD EPYC, Intel Xeon)."]}